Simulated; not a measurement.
{"material": "amorphous Sr₀.₆Ti₀.₄O₁.₄ on GaN", "family": "amorphous insulators on GaN and silicon carbide", "design": {"channel": "GaN", "host": "Sr", "guest": "Ti", "share": 0.4, "nitrogen": 0}, "what": "one cell of amorphous Sr₀.₆Ti₀.₄O₁.₄", "formula": "Sr26Ti17O60", "method": "Quenched from the melt with the learned potential PET-MAD, which also gave the vibrations, and relaxed with its cell in r²SCAN (our DFT code). The gap with vibrations is from one snapshot, so its difference from the gap at rest is noisy. A gap is at Γ. It passes over one filled level for every 20 anions, and up to as many empty ones that are spread over fewer than ten atoms. The optical permittivity is from r²SCAN in VASP.", "check_against_measurements": {"summary": "Barriers for holes were compared with 18 photoemission values from three groups, mostly of simple oxides on GaN. A change of insulator within one group's values was 0.63 eV off, against 1.03 eV for predicting no change, but among the metal oxides alone it was hardly better than predicting no change. Barriers for electrons failed the same check (1.6 eV off, no better than no change), and oxynitrides, the interface's own dipole and the other properties are unchecked.", "properties": {"barrier for holes": {"bar": "missed, with an error in a change of 0.63 eV, where 0.5 was allowed and predicting no change gives 1.03", "least_change_taken_as_resolved": "0.65 eV"}}, "failed": {"barrier for electrons": "an error in a change of 1.63 eV, against a bar of 0.50 and 1.60 for predicting no change"}}, "known_limit": "Against 12 measured cases on GaN and SiC, ten of this method's conduction edges were within about 0.8 eV, as often high as low. MgO's was about 3 eV too low, and that of an oxide of Al and Ti 1.5 eV too high. So a change in the barrier for electrons between insulators was no better than predicting none.", "caveats": ["By our own rule, a cell is partly crystallised if its cations' strongest Bragg peak is over half a perfect crystal's. Glassy ones have 0.15 to 0.4 of it, and some lie between.", "The hybrid's gaps of these glasses can miss those of real films by about 2 eV either way. Silica's is 9.9 eV against a measured 8.9 (Afanas'ev and Stesmans, 2000), and MgO's barriers on GaN are 2.3 eV for holes and 0.1 for electrons, against a measured 1.2 and 2.8 (Supardan and colleagues, 2019)."], "quench_ps": 13.8, "partly_crystallised": false, "density_g_cm3": 4.007, "optical_permittivity_zz": 3.394, "gap_ev": {"r2scan": 3.478, "hse06": 4.453, "dielectric_dependent_pbe0": 5.614, "dielectric_dependent_pbe0_with_vibrations": 5.675}, "cations": {"Sr": {"anions_around": 6.308, "median_bond_angstrom": 2.549}, "Ti": {"anions_around": 4.706, "median_bond_angstrom": 1.862}}, "largest_force_left_ev_angstrom": 0.033, "structure_from_learned_potential": {"lattice_angstrom": [[12.0, 0.0, 0.0], [0.0, 12.0, 0.0], [0.0, 0.0, 12.0]], "sites_fractional": [["Sr", 0.5132, 0.6868, 0.4829], ["O", 0.1111, 0.268, 0.2905], ["Sr", 0.8987, 0.3411, 0.8393], ["Ti", 0.6845, 0.881, 0.3898], ["Sr", 0.9988, 0.4939, 0.5649], ["Ti", 0.9076, 0.1108, 0.985], ["O", 0.9638, 0.2992, 0.6438], ["O", 0.4699, 0.0734, 0.5317], ["O", 0.6207, 0.2647, 0.2433], ["O", 0.5965, 0.5129, 0.2417], ["O", 0.0581, 0.5249, 0.3851], ["O", 0.2381, 0.9337, 0.8993], ["Sr", 0.2965, 0.1828, 0.2677], ["Ti", 0.3516, 0.1856, 0.586], ["Sr", 0.3174, 0.9018, 0.6905], ["O", 0.2697, 0.0886, 0.4533], ["O", 0.3164, 0.8656, 0.4759], ["Sr", 0.9192, 0.2008, 0.2458], ["O", 0.7378, 0.3581, 0.6892], ["Ti", 0.0938, 0.9108, 0.9331], ["Sr", 0.7581, 0.7213, 0.8466], ["Sr", 0.5965, 0.0258, 0.1827], ["Ti", 0.7174, 0.4917, 0.6078], ["O", 0.8057, 0.4038, 0.4952], ["O", 0.436, 0.3301, 0.3512], ["O", 0.4192, 0.5349, 0.7348], ["Ti", 0.5903, 0.9693, 0.9152], ["O", 0.5153, 0.3535, 0.0636], ["O", 0.3923, 0.6804, 0.1363], ["Ti", 0.3913, 0.9871, 0.4285], ["Ti", 0.0395, 0.7388, 0.7249], ["Sr", 0.6004, 0.6902, 0.1169], ["O", 0.7406, 0.4151, 0.9423], ["Ti", 0.5185, 0.6452, 0.7604], ["Sr", 0.6, 0.9583, 0.6408], ["Sr", 0.3785, 0.8033, 0.9735], ["O", 0.8446, 0.4142, 0.1654], ["O", 0.5623, 0.8828, 0.0356], ["O", 0.2905, 0.1091, 0.6956], ["Sr", 0.4112, 0.441, 0.5449], ["Sr", 0.5988, 0.2152, 0.4421], ["O", 0.9624, 0.492, 0.9738], ["Sr", 0.3066, 0.7465, 0.3078], ["O", 0.4121, 0.0086, 0.281], ["O", 0.7578, 0.1349, 0.5986], ["Sr", 0.2428, 0.5031, 0.826], ["O", 0.0632, 0.8787, 0.0723], ["O", 0.6537, 0.5742, 0.7351], ["O", 0.7224, 0.7236, 0.4379], ["O", 0.1164, 0.7892, 0.3089], ["Ti", 0.8401, 0.7471, 0.538], ["Sr", 0.5588, 0.3712, 0.8095], ["O", 0.7859, 0.9029, 0.5278], ["O", 0.5425, 0.8816, 0.4355], ["O", 0.6034, 0.5037, 0.5175], ["Ti", 0.0365, 0.6631, 0.3256], ["Ti", 0.8307, 0.2729, 0.5797], ["Sr", 0.0417, 0.6707, 0.0433], ["O", 0.0302, 0.7804, 0.8727], ["O", 0.8168, 0.1622, 0.8811], ["O", 0.6945, 0.8473, 0.2439], ["Sr", 0.3514, 0.1195, 0.8887], ["Sr", 0.8705, 0.0075, 0.7332], ["O", 0.1339, 0.8291, 0.66], ["O", 0.3621, 0.4446, 0.1715], ["O", 0.7058, 0.9209, 0.8218], ["O", 0.9742, 0.234, 0.0329], ["O", 0.9753, 0.0374, 0.5641], ["O", 0.2583, 0.3061, 0.5427], ["Sr", 0.07, 0.3857, 0.1228], ["O", 0.7088, 0.0366, 0.3768], ["Sr", 0.6902, 0.2552, 0.0539], ["Sr", 0.9011, 0.8828, 0.1992], ["O", 0.9432, 0.0092, 0.3473], ["Sr", 0.1042, 0.9074, 0.4701], ["O", 0.5347, 0.6858, 0.902], ["Sr", 0.2433, 0.4456, 0.3448], ["O", 0.1693, 0.5905, 0.1936], ["O", 0.0811, 0.5942, 0.7177], ["O", 0.8927, 0.784, 0.6892], ["Ti", 0.2875, 0.5731, 0.099], ["O", 0.375, 0.3289, 0.8796], ["O", 0.8277, 0.0642, 0.1068], ["Ti", 0.8247, 0.4968, 0.0375], ["O", 0.2424, 0.65, 0.9702], ["O", 0.0011, 0.0246, 0.8915], ["O", 0.9263, 0.6665, 0.2282], ["O", 0.9669, 0.7306, 0.4622], ["Ti", 0.5187, 0.3852, 0.2262], ["O", 0.3121, 0.209, 0.0706], ["O", 0.828, 0.5995, 0.5939], ["Sr", 0.7762, 0.525, 0.3285], ["O", 0.4712, 0.9602, 0.8224], ["O", 0.4721, 0.2695, 0.6317], ["Sr", 0.0921, 0.2024, 0.494], ["O", 0.5755, 0.1058, 0.9772], ["O", 0.2313, 0.4384, 0.0129], ["O", 0.4966, 0.7661, 0.6706], ["Ti", 0.3606, 0.3428, 0.0302], ["O", 0.8805, 0.2068, 0.4406], ["O", 0.7831, 0.6441, 0.0317], ["Ti", 0.8587, 0.0506, 0.4666], ["O", 0.3494, 0.5933, 0.4241]]}, "structure_after_r2scan": {"lattice_angstrom": [[11.632, 0.108, 0.158], [0.108, 11.55, 0.228], [0.158, 0.228, 12.506]], "sites_fractional": [["Sr", 0.4939, 0.7027, 0.4867], ["O", 0.142, 0.2677, 0.2951], ["Sr", 0.8951, 0.4001, 0.81], ["Ti", 0.6906, 0.8798, 0.3865], ["Sr", 0.0351, 0.4943, 0.5532], ["Ti", 0.9466, 0.1108, 0.0026], ["O", 0.9476, 0.3081, 0.6254], ["O", 0.4495, 0.0979, 0.5163], ["O", 0.641, 0.2437, 0.2216], ["O", 0.629, 0.5122, 0.2145], ["O", 0.0308, 0.5026, 0.3664], ["O", 0.2421, 0.922, 0.8884], ["Sr", 0.2006, 0.0947, 0.2201], ["Ti", 0.3447, 0.1956, 0.5971], ["Sr", 0.317, 0.8918, 0.6926], ["O", 0.233, 0.0601, 0.427], ["O", 0.3264, 0.8556, 0.4868], ["Sr", 0.8583, 0.1942, 0.2459], ["O", 0.7267, 0.3553, 0.6943], ["Ti", 0.0942, 0.9007, 0.9236], ["Sr", 0.7683, 0.7405, 0.8537], ["Sr", 0.5742, 0.0262, 0.1858], ["Ti", 0.6986, 0.4923, 0.6171], ["O", 0.7238, 0.3873, 0.4896], ["O", 0.4791, 0.3523, 0.3424], ["O", 0.4124, 0.5527, 0.7756], ["Ti", 0.5945, 0.995, 0.8912], ["O", 0.521, 0.3412, 0.0547], ["O", 0.4011, 0.6879, 0.1366], ["Ti", 0.373, 0.9908, 0.4244], ["Ti", 0.0321, 0.7168, 0.7328], ["Sr", 0.6169, 0.703, 0.1194], ["O", 0.7402, 0.4277, 0.9439], ["Ti", 0.5355, 0.6476, 0.7562], ["Sr", 0.6052, 0.9686, 0.6321], ["Sr", 0.3938, 0.8033, 0.9663], ["O", 0.8515, 0.4025, 0.1636], ["O", 0.5655, 0.9192, 0.0214], ["O", 0.2683, 0.1001, 0.6864], ["Sr", 0.3641, 0.4723, 0.6002], ["Sr", 0.6052, 0.2166, 0.4204], ["O", 0.97, 0.4868, 0.9777], ["Sr", 0.3099, 0.7545, 0.303], ["O", 0.3911, 0.9735, 0.2801], ["O", 0.7458, 0.131, 0.591], ["Sr", 0.226, 0.4992, 0.8652], ["O", 0.0579, 0.8906, 0.0627], ["O", 0.6882, 0.5842, 0.7436], ["O", 0.7199, 0.7131, 0.4359], ["O", 0.1137, 0.8003, 0.3092], ["Ti", 0.8439, 0.726, 0.5311], ["Sr", 0.5483, 0.3601, 0.8297], ["O", 0.7968, 0.8936, 0.5106], ["O", 0.5504, 0.9022, 0.4399], ["O", 0.5546, 0.5363, 0.5896], ["Ti", 0.0488, 0.6536, 0.3151], ["Ti", 0.8095, 0.2768, 0.5674], ["Sr", 0.0304, 0.6702, 0.0506], ["O", 0.0146, 0.7717, 0.8713], ["O", 0.8802, 0.2125, 0.9096], ["O", 0.6889, 0.8472, 0.2447], ["Sr", 0.339, 0.1264, 0.8695], ["Sr", 0.8814, 0.0727, 0.7436], ["O", 0.1392, 0.7954, 0.6645], ["O", 0.3844, 0.4475, 0.1702], ["O", 0.7207, 0.9489, 0.8082], ["O", 0.0309, 0.1774, 0.0985], ["O", 0.9734, 0.0371, 0.569], ["O", 0.2506, 0.3134, 0.5367], ["Sr", 0.064, 0.3796, 0.1548], ["O", 0.7292, 0.0391, 0.36], ["Sr", 0.7012, 0.2416, 0.0282], ["Sr", 0.9122, 0.8916, 0.2123], ["O", 0.9648, 0.0204, 0.3544], ["Sr", 0.105, 0.8908, 0.4825], ["O", 0.559, 0.707, 0.8851], ["Sr", 0.2792, 0.416, 0.3455], ["O", 0.1737, 0.599, 0.2084], ["O", 0.0652, 0.561, 0.7349], ["O", 0.8897, 0.7517, 0.6772], ["Ti", 0.2924, 0.576, 0.11], ["O", 0.3539, 0.3308, 0.9], ["O", 0.8265, 0.0625, 0.09], ["Ti", 0.8269, 0.4937, 0.0403], ["O", 0.2406, 0.6548, 0.9872], ["O", 0.0171, 0.0304, 0.8835], ["O", 0.93, 0.6745, 0.2317], ["O", 0.9781, 0.7087, 0.4616], ["Ti", 0.5416, 0.3848, 0.2103], ["O", 0.3258, 0.181, 0.0783], ["O", 0.834, 0.5645, 0.5666], ["Sr", 0.7955, 0.5202, 0.3318], ["O", 0.4739, 0.9682, 0.8082], ["O", 0.4358, 0.2776, 0.6753], ["Sr", 0.0867, 0.204, 0.4719], ["O", 0.5815, 0.1495, 0.9029], ["O", 0.2279, 0.4345, 0.0467], ["O", 0.5038, 0.7724, 0.6666], ["Ti", 0.361, 0.3282, 0.0466], ["O", 0.8706, 0.2165, 0.4361], ["O", 0.803, 0.6527, 0.0348], ["Ti", 0.8655, 0.0471, 0.4675], ["O", 0.3237, 0.5929, 0.4407]]}, "run_times": ["r²SCAN and HSE06 on the channel's crystal in our DFT code (4 atoms): 11 s on 16 vCPUs (Intel Xeon).", "melt, quench and vibrations of the glass with PET-MAD, 6 runs (103 atoms): 1,849 to 2,406 s each on 4 vCPUs (AMD EPYC).", "r²SCAN relaxation of the glass in our DFT code, 6 runs (103 atoms): 170 to 1,278 s each on 16 vCPUs (AMD EPYC, Intel Xeon).", "levels of the glass in our DFT code, once with HSE06 and twice with dielectric-dependent PBE0, 6 runs (103 atoms): 339 to 687 s each on 16 vCPUs (AMD EPYC, Intel Xeon).", "melt and quench of the insulator on the channel with PET-MAD, 10 runs (285 atoms): 785 to 4,150 s each on 16 vCPUs (AMD EPYC, Intel Xeon).", "r²SCAN relaxation of the stack in our DFT code, 10 runs (375 atoms): 524 to 1,068 s each on 16 vCPUs (AMD EPYC, Intel Xeon)."]}